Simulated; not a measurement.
{"formula": "Co25Al4", "space_group": "I-43m", "property": "orbital make-up of the electronic states", "method": {"name": "r²SCAN, with Löwdin's projections of the states", "program": "our DFT code", "known_error": "In our tests on 61 crystals, our DFT code and VASP agreed within 0.05 eV on a centre and 1 point on a share nine times in ten, but another choice of orbitals often changes a share by 10 to 60% of itself, and typically moves a centre by 0.1 eV, or by 0.3 for an early metal's d and 0.7 for a metal's p."}, "notes": ["Our DFT code projects the states on free atoms' orbitals, made orthogonal by Löwdin's method, and our own script averages over energy, so counts and shares are approximate.", "A shell's centre is the mean energy of the middle 80% of its filled states, over all its element's atoms, and its marks are the means around their 10% and 90% points. Its count includes its share of the bonds, so a formally empty shell has one too.", "Energies are from the Fermi level, and states are counted down to −12 eV, or −17 for Al 3p. A shell may have gaps between its marks, so its centre is a mean and needn't be a level. Weight in a distant band can pull a mark far out, and the centre too.", "Densities of states are of both spins, and are converged to about 5%, except beside narrow peaks and in dips. Those at the Fermi level are averaged over about 0.1 eV, so beside a steep edge they take in its tail.", "The rest of the states lies in shells that aren't named, such as most elements' outer s, or in no orbital, as between the atoms. Most metals' empty p shells aren't projected on, so their neighbours' counts and shares take in part of that weight.", "The remaining notes are on the crystal's structure and ground state.", "r²SCAN puts the magnetic metals Cr, Fe and Co too low in energy beside many of their compounds, so one that has been made can seem unstable, most of all where that element is among its competing phases.", "r²SCAN can give a metal moments that are too large, or that the real one lacks, and can choose the wrong order."], "structure": {"cell": {"a": 8.654}, "sites": [["Co", "2a", 0, 0, 0], ["Co", "24g", 0.0926, 0.0926, 0.2837], ["Co", "24g", 0.1418, 0.1418, 0.5378], ["Al", "8c", 0.3218, 0.3218, 0.3218]], "relaxed_in": "r²SCAN", "starting_structure": "a calculated one from the Open Quantum Materials Database"}, "values": {"filled_shells": {"Co 3d": {"electrons_per_atom": 7.8, "centre_eV": -2.9, "lower_mark_eV": -5.0, "upper_mark_eV": -1.0}, "Al 3p": {"electrons_per_atom": 2.7, "centre_eV": -4.41, "lower_mark_eV": -7.1, "upper_mark_eV": -1.1}}, "states_at_the_fermi_level_per_eV_per_atom": 0.94, "mean_states_per_eV_per_atom_in_ranges_from_the_fermi_level": {"−1.5 to 0 eV": 0.77, "−0.3 to 0 eV": 0.77, "0 to 0.3 eV": 0.85, "0 to 1.5 eV": 1.06}, "shares_at_the_fermi_level_percent": {"Co 3d": 86, "Al 3p": 5, "the rest": 9}, "states_at_the_fermi_level_per_eV_per_atom_of_its_element": {"Co 3d": 0.94, "Al 3p": 0.31}}, "ground_state": {"method": "r²SCAN", "program": "our DFT code", "energy_above_hull_meV_per_atom": 79, "magnetic_order": "ferromagnetic"}, "notes_on_the_results": {"notes": ["Within 1.5 eV of the Fermi level the density of states, per eV and atom and averaged over about 0.1 eV, is highest (1.76) at +0.95 eV. It stays above half of that from +0.53 to +1.23 eV. Within 1.5 eV of the Fermi level it is lowest (0.46) at the upper end of that range."]}, "run_times": {"this_property": ["Our DFT code, r²SCAN single point with density of states (29 atoms, 6×6×6 k-mesh, 11×11×11 k-mesh for the density of states, spin-polarised): 7.2 min on 16 vCPUs (Intel Xeon)."]}}